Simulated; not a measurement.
{"material": "amorphous Si₉₃H₇ at 2.280 g/cm³", "family": "covalent amorphous films", "design": {"base": "Si", "second": "H", "second_percent": 7, "third": null, "third_percent": 0, "fourth": null, "fourth_percent": 0, "packing": 99}, "nominal_atomic_percent": {"H": 7.0, "Si": 93.0}, "method": "One cell of this glass, which learned potentials quenched from the melt and DFT then relaxed. One cell's values scatter about the glass's. Springs hindered gas molecules from forming while it was hot, and where there is Si they also hinder any O from bonding to C or H. The density is an input. So fast a quench leaves far more dangling bonds than a real film has, and the composition may really crystallise or unmix. VASP then calculated the cells in r²SCAN+rVV10 at one k-point, without spin. A cell counts as relaxed if no force is over 0.15 eV/Å. A learned potential proposes how the ions follow a strain or a field, and directions in which it slides are pinned. That can leave one cell's modulus a fifth too high. The moduli are Voigt's averages, an upper bound. Neighbours are counted within 0.4 Å of the sum of their covalent radii but not across four-membered rings, and their means are over the atoms other than hydrogen. The mean bond length averages each kind of bond's median, and leaves out bonds to hydrogen. The formation energy is from the elements' crystals and molecules, whose runs had their own cutoff and k-meshes, with no correction. The electrons' responses are plain r²SCAN's. The spectrum is of independent electrons on a finer mesh, with the empty bands raised by HSE06's shift. The index is at 633 nm, from ε∞ in a finite field, with that spectrum's dispersion. A defect's absorption can pull a cell's index below √ε∞.", "check_against_measurements": {"summary": "Against measurements on deposited films, at their measured densities, this method's mean error, and its root-mean-square error in a change, were: Young's modulus 15% high and 31% (9 cases, and 4 with no value); index 31% high and 76% (10 cases, and 7 with no value); dielectric constant κ 4% low and 23% (13 cases, and 1 with no value). Over amorphous materials of all sorts, they were 1% high and 2% for 50 bond lengths, and 1% high and 13% for 53 coordination numbers. The index did no better than predicting no change. No formation energy or thermal conductivity was compared.", "properties": {"Young's modulus": {"bar": "missed, with an error in a change of 31%, against a bar of 22% and 143% for predicting no change", "least_change_taken_as_resolved": "37%"}, "dielectric constant κ": {"bar": "missed, with an error in a change of 23%, against a bar of 15% and 40% for predicting no change", "least_change_taken_as_resolved": "27%"}, "mean bond length": {"bar": "missed, with an error in a change of 2.7% among films, against a bar of 2% and 22% for predicting no change", "least_change_taken_as_resolved": "4%"}, "mean coordination number": {"bar": "missed, with an error in a change of 13% (15% among films), against a bar of 10% and 69% for predicting no change", "least_change_taken_as_resolved": "17%"}}, "failed": {"refractive index": "an error in a change of 76%, against a bar of 3.5% and 18% for predicting no change"}}, "atoms_in_the_cell": {"H": 6, "Si": 96}, "density_g_per_cm3": 2.28, "youngs_modulus_gpa": 111.911, "mean_coordination": 4.021, "mean_bond_length_angstrom": 2.358, "formation_energy_ev_per_atom": 0.264, "pressure_gpa": 0.128, "bulk_modulus_gpa": 75.877, "shear_modulus_gpa": 44.615, "failures": [], "structure_from_the_learned_potential": {"cubic_cell_side_angstrom": 12.532, "positions_angstrom": {"H": [[9.931, 1.398, 11.119], [10.685, 8.609, 6.023], [8.589, 9.938, 5.335], [10.049, 5.575, 11.858], [8.225, 11.077, 2.122], [9.602, 3.28, 6.689]], "Si": [[4.018, 8.383, 8.967], [4.577, 6.051, 9.508], [7.166, 3.512, 11.822], [5.536, 1.844, 11.767], [9.356, 8.315, 0.68], [3.688, 6.754, 3.121], [9.539, 9.445, 8.488], [3.358, 2.701, 11.823], [11.068, 12.08, 0.753], [9.819, 7.29, 9.291], [6.444, 7.094, 10.381], [3.97, 0.798, 2.02], [8.33, 3.764, 9.792], [10.693, 2.902, 3.649], [2.371, 2.71, 7.876], [6.743, 11.343, 10.294], [7.626, 4.738, 4.928], [6.577, 7.836, 6.122], [6.43, 11.598, 6.699], [6.035, 0.48, 1.073], [8.266, 3.279, 1.245], [11.044, 5.9, 5.774], [3.297, 9.161, 6.924], [10.715, 3.762, 9.411], [11.381, 1.84, 8.242], [7.541, 1.199, 6.74], [1.025, 8.903, 4.067], [0.88, 12.195, 6.609], [3.699, 10.102, 12.434], [9.727, 4.038, 5.408], [11.14, 11.62, 6.299], [10.216, 4.362, 1.848], [11.407, 9.444, 7.037], [6.353, 4.965, 1.262], [9.516, 6.561, 2.313], [7.617, 1.487, 2.614], [0.374, 2.978, 4.415], [3.138, 2.918, 1.56], [6.017, 11.715, 4.447], [11.422, 9.48, 3.374], [8.236, 8.63, 4.706], [10.466, 11.525, 4.1], [5.572, 0.815, 9.698], [5.359, 4.513, 7.916], [2.697, 11.901, 5.15], [3.271, 4.841, 10.964], [4.449, 8.063, 5.145], [6.033, 10.911, 12.5], [1.128, 8.518, 6.396], [1.542, 4.223, 9.597], [11.204, 9.706, 1.065], [6.064, 7.083, 0.124], [11.248, 5.85, 8.182], [0.553, 1.964, 6.61], [0.951, 2.544, 2.154], [1.173, 1.626, 11.456], [1.351, 6.728, 3.279], [8.207, 11.75, 3.457], [12.523, 0.445, 9.84], [1.659, 11.626, 8.909], [6.727, 8.511, 2.958], [2.587, 9.74, 10.257], [10.13, 0.797, 2.612], [12.389, 3.555, 11.108], [0.939, 6.259, 8.707], [4.664, 3.129, 4.66], [12.199, 7.957, 12.266], [1.989, 6.166, 6.595], [3.459, 0.593, 8.583], [0.695, 0.494, 0.947], [2.536, 11.604, 1.366], [7.181, 9.003, 0.784], [10.256, 7.588, 4.256], [1.28, 7.85, 10.553], [9.634, 0.367, 7.656], [4.237, 0.861, 4.286], [9.064, 11.484, 9.597], [6.946, 2.499, 4.757], [12.29, 4.178, 0.833], [7.347, 9.546, 7.493], [7.995, 5.955, 9.08], [0.59, 5.277, 4.946], [4.462, 4.487, 2.66], [4.911, 9.797, 3.684], [2.658, 10.405, 3.355], [6.145, 9.243, 9.428], [6.704, 2.547, 8.501], [7.338, 6.16, 3.02], [10.209, 7.023, 11.514], [10.54, 0.031, 11.06], [3.584, 4.219, 6.523], [0.622, 6.306, 1.122], [2.404, 6.57, 12.197], [3.947, 7.834, 0.868], [4.088, 11.445, 6.994], [7.028, 5.753, 6.951]]}}, "structure_relaxed_by_dft": {"cubic_cell_side_angstrom": 12.532, "positions_angstrom": {"H": [[9.905, 1.434, 11.102], [10.646, 8.591, 6.054], [8.581, 9.951, 5.395], [10.044, 5.522, 11.818], [8.208, 11.038, 2.089], [9.579, 3.3, 6.718]], "Si": [[4.019, 8.365, 8.979], [4.605, 6.047, 9.518], [7.18, 3.579, 11.818], [5.57, 1.869, 11.754], [9.322, 8.29, 0.678], [3.693, 6.777, 3.114], [9.548, 9.436, 8.503], [3.373, 2.677, 11.824], [11.072, 12.081, 0.74], [9.846, 7.283, 9.295], [6.483, 7.06, 10.416], [4.009, 0.812, 2.016], [8.35, 3.74, 9.768], [10.727, 2.905, 3.691], [2.364, 2.748, 7.919], [6.723, 11.341, 10.262], [7.624, 4.714, 4.929], [6.575, 7.805, 6.125], [6.429, 11.573, 6.734], [6.077, 0.489, 1.061], [8.232, 3.299, 1.288], [11.056, 5.922, 5.769], [3.292, 9.184, 6.96], [10.738, 3.767, 9.388], [11.393, 1.844, 8.202], [7.516, 1.184, 6.711], [1.024, 8.908, 4.037], [0.874, 12.196, 6.589], [3.692, 10.149, 12.41], [9.727, 4.051, 5.427], [11.126, 11.615, 6.282], [10.208, 4.358, 1.89], [11.411, 9.43, 7.032], [6.362, 4.957, 1.248], [9.475, 6.55, 2.334], [7.656, 1.449, 2.599], [0.424, 2.991, 4.417], [3.133, 2.923, 1.563], [6.015, 11.695, 4.478], [11.418, 9.496, 3.361], [8.243, 8.649, 4.736], [10.439, 11.527, 4.085], [5.565, 0.825, 9.684], [5.368, 4.512, 7.908], [2.676, 11.908, 5.128], [3.341, 4.838, 11.021], [4.429, 8.048, 5.163], [6.051, 10.929, 12.485], [1.136, 8.54, 6.371], [1.578, 4.248, 9.669], [11.18, 9.692, 1.048], [6.024, 7.072, 0.156], [11.276, 5.859, 8.169], [0.587, 1.974, 6.599], [0.953, 2.555, 2.146], [1.175, 1.622, 11.443], [1.352, 6.73, 3.259], [8.162, 11.708, 3.431], [12.507, 0.448, 9.827], [1.654, 11.633, 8.894], [6.764, 8.537, 2.965], [2.578, 9.751, 10.252], [10.133, 0.813, 2.613], [12.381, 3.543, 11.111], [0.964, 6.251, 8.729], [4.612, 3.126, 4.645], [12.182, 7.931, 12.268], [1.978, 6.154, 6.602], [3.441, 0.626, 8.578], [0.697, 0.504, 0.943], [2.547, 11.631, 1.359], [7.161, 9.005, 0.776], [10.253, 7.601, 4.252], [1.297, 7.831, 10.572], [9.618, 0.371, 7.633], [4.235, 0.85, 4.286], [9.053, 11.497, 9.576], [6.911, 2.477, 4.723], [12.263, 4.175, 0.831], [7.333, 9.507, 7.526], [8.025, 5.946, 9.082], [0.602, 5.289, 4.93], [4.463, 4.509, 2.64], [4.919, 9.779, 3.696], [2.682, 10.397, 3.339], [6.147, 9.206, 9.462], [6.71, 2.543, 8.482], [7.289, 6.152, 3.031], [10.189, 6.986, 11.526], [10.518, 0.057, 11.052], [3.586, 4.238, 6.528], [0.633, 6.289, 1.112], [2.437, 6.562, 12.224], [3.94, 7.895, 0.862], [4.074, 11.458, 6.982], [7.056, 5.736, 6.954]]}}, "run_times": ["melt and quenches on learned NEPs in LAMMPS, and an anneal on PET-MAD-S 1.6, 6 runs (102 to 108 atoms): 4,293 to 7,049 s each on 4 vCPUs (AMD EPYC).", "r²SCAN+rVV10 relaxation in VASP, 6 runs (102 to 108 atoms): 236 to 539 s each on 16 vCPUs (AMD EPYC, Intel Xeon).", "r²SCAN response to a field in VASP, 2 runs (102 to 107 atoms): 678 to 1,486 s each on 16 vCPUs (AMD EPYC, Intel Xeon).", "r²SCAN+rVV10 force constants in VASP, 2 runs (102 to 107 atoms): 411 to 452 s each on 16 vCPUs (AMD EPYC).", "r²SCAN+rVV10 elastic constants in VASP, 6 runs (102 to 108 atoms): 392 to 953 s each on 16 vCPUs (AMD EPYC, Intel Xeon).", "HSE06 levels in VASP, 4 runs (102 to 107 atoms): 60 to 134 s each on 16 vCPUs (AMD EPYC, Intel Xeon).", "r²SCAN optical spectrum in VASP, 4 runs (102 to 107 atoms): 237 to 341 s each on 16 vCPUs (AMD EPYC, Intel Xeon).", "r²SCAN response to a field in VASP, with no result, 2 runs: 27 to 77 s each on 16 vCPUs (AMD EPYC, Intel Xeon)."]}